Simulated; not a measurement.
{"formula": "CaGa2As2O7", "space_group": "R32", "property": "Seebeck coefficient against doping and temperature", "of": {"carriers": "holes"}, "method": {"name": "Boltzmann equation at a constant relaxation time, on r²SCAN's bands with spin–orbit coupling", "program": "The DFT code and BoltzTraP2 26.3.1", "known_error": "In our only tests with gaps over 1 eV in r²SCAN, on three oxides and TiCoSb, whose gaps reach 2.2 eV, it fell short of all 14 measured coefficients, typically by a third."}, "notes": ["BoltzTraP2 interpolated the bands from 112 k-points that symmetry leaves distinct, and misses further points near the edges by about 1 meV.", "Each mass is that of one parabolic band with as many holes and the same conductivity or Seebeck coefficient.", "The values without an axis are for grains of all orientations side by side.", "While one sign of carrier conducts, the coefficient depends on how the relaxation time changes with energy, and not on its length. The second set of values has scattering in proportion to the density of states, which in doped crystals missed measurements by more, nearly always falling short, and sometimes had the wrong sign.", "Doping only moves the Fermi level in the static crystal's bands, which is crude at 10²¹ per cm³. Phonon drag and polarons are left out, and whether the crystal can be so doped or so heated isn't calculated.", "The remaining notes are on the crystal's structure and ground state.", "The gap in r²SCAN is typically 20 to 30% too narrow, by our tests."], "caution": "Some of these results are doubtful; see the notes after them.", "structure": {"cell": {"a": 5.174, "c": 23.58}, "sites": [["Ca", "3a", 0, 0, 0], ["Ga", "6c", 0, 0, 0.425], ["As", "6c", 0, 0, 0.2317], ["O", "3b", 0, 0, 0.5], ["O", "18f", 0.0264, 0.3103, 0.2704]], "relaxed_in": "r²SCAN", "starting_structure": "a calculated one from the Open Quantum Materials Database"}, "values": {"net_doping_per_cm3": [1e+18, 1e+19, 1e+20, 1e+21], "seebeck_coefficient_microvolt_per_K": {"300 K": [764, 566, 369, 177], "600 K": [817, 618, 420, 221], "900 K": [841, 642, 444, 244]}, "seebeck_coefficient_with_scattering_by_density_of_states_microvolt_per_K": {"300 K": [708, 510, 314, 138], "600 K": [811, 613, 416, 226], "900 K": [860, 662, 464, 269]}, "seebeck_coefficient_by_axis_microvolt_per_K": {"a": {"300 K": [757, 559, 361, 170], "600 K": [816, 617, 419, 221], "900 K": [847, 649, 450, 252]}, "c": {"300 K": [774, 576, 378, 186], "600 K": [818, 620, 421, 220], "900 K": [833, 634, 436, 234]}}, "conductivity_over_relaxation_time_1e18_per_ohm_m_s": {"300 K": [0.0074, 0.074, 0.74, 6.9], "600 K": [0.0055, 0.055, 0.55, 5.2], "900 K": [0.0045, 0.045, 0.45, 4.3]}, "conductivity_over_relaxation_time_by_axis_1e18_per_ohm_m_s": {"a": {"300 K": [0.0063, 0.063, 0.62, 5.7], "600 K": [0.0045, 0.045, 0.44, 4.2], "900 K": [0.0037, 0.037, 0.37, 3.5]}, "c": {"300 K": [0.0096, 0.096, 0.96, 9.3], "600 K": [0.0075, 0.075, 0.75, 7.2], "900 K": [0.006, 0.06, 0.6, 5.7]}}, "fermi_level_below_the_valence_band_top_eV": {"300 K": [-0.17, -0.11, -0.05, 0.02], "600 K": [-0.39, -0.27, -0.15, -0.03], "900 K": [-0.63, -0.45, -0.27, -0.08]}, "conductivity_mass_in_electron_masses": {"300 K": [3.8, 3.8, 3.8, 4.1], "600 K": [5.1, 5.1, 5.2, 5.5], "900 K": [6.3, 6.3, 6.3, 6.6]}, "seebeck_mass_in_electron_masses": {"300 K": [8.2, 8.2, 8.1, 7.8], "600 K": [6.1, 6.1, 6.1, 5.7], "900 K": [4.9, 4.9, 4.9, 4.6]}, "highest_power_factor_over_relaxation_time_1e10_W_per_m_K2_s": {"300 K": 22, "600 K": 25, "900 K": 25}, "doping_at_that_power_factor_per_cm3": {"300 K": 1e+21, "600 K": 1e+21, "900 K": 1e+21}, "seebeck_coefficient_at_that_power_factor_microvolt_per_K": {"300 K": 177, "600 K": 221, "900 K": 244}, "gap_of_these_bands_eV": 4.39}, "ground_state": {"method": "r²SCAN", "program": "dft", "energy_above_hull_meV_per_atom": 21, "magnetic_order": "none"}, "notes_on_the_results": {"notes": ["The bands have a gap of 4.39 eV, against a gap of 4.39 eV without spin–orbit coupling.", "Within 0.3 eV of their top, the valence bands have maxima at the zone-boundary point k = (0.5, 0, 0.5) (3 valleys), at Γ (one valley, 0.02 eV lower) and at a point near k = (0.29, 0.36, 1) (2 valleys, 0.16 eV lower). Here k is in the reciprocal axes of the conventional cell. Valleys with a barrier of under 15 meV between them count as one.", "The highest power factor is sought among the dopings of 10¹⁷ to 10²¹ per cm³ that give the coefficient the carriers' own sign, and leave the Fermi level within 0.5 eV of the gap. At 300, 600 and 900 K it is still rising at one of those limits."]}, "run_times": {"this_property": ["r²SCAN+SOC single point with band energies, 2 runs (12 atoms, 49 k-points): 14 s (bands at 28 k-points) and 32 s (bands at 124 k-points) on 16 vCPUs (AMD EPYC).", "BoltzTraP2, band interpolation and Boltzmann transport (12 atoms, 14 bands, 112 irreducible k-points): 6 s on 4 vCPUs (Intel Xeon).", "BoltzTraP2, band interpolation and search for valleys (12 atoms, 14 bands, 112 irreducible k-points): 2 s on 4 vCPUs (Intel Xeon).", "Together these used 13 vCPU-minutes."]}}